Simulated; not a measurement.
{"formula": "Mg4Mo3O12", "space_group": "Pnma", "property": "refractive index and optical absorption", "method": {"name": "r²SCAN+U by independent particles, moved to HSE06's gap, without excitons, local fields, phonons or spin–orbit coupling", "program": "dft", "known_error": "We have no test on magnets, and in our tests on 54 other crystals with direct gaps over 1.2 eV, it missed the refractive index measured below the gap by 3% on average."}, "notes": ["Those differ slightly, which adds to the error of any difference between the runs, and can by itself fail a check.", "In a magnet one shift for all transitions is crude, and those within an ion's own shell, which colour many such crystals, are missing.", "The onsets share the error of HSE06's gap. In our one test on a magnet of a 4d or 5d metal HSE06's gap was about 2 eV wider than the measured one, and in 44 magnetic insulators of 3d metals it missed by 0.7 eV on average.", "The remaining notes are on the crystal's structure and ground state.", "The gap in r²SCAN+U may be too narrow, but a U on Mo or W can also open a gap in a crystal that is really a metal.", "r²SCAN+U can choose the wrong magnetic order, or give one to a crystal that really has none.", "A U can give moments to a compound with one d electron that really has none, as it does the metal SrVO₃, and VO₂, whose ions really pair."], "caution": "Some of these results are doubtful; see the notes after them.", "values": {"refractive_index_at_long_wavelengths": 2.06, "electronic_permittivity": 4.23, "refractive_index_at_589_nm": 2.11, "refractive_index_at_589_nm_by_polarisation": {"along a": 2.15, "along b": 2.03, "along c": 2.14}, "birefringence_at_long_wavelengths": 0.013, "birefringence_at_589_nm": 0.118, "abbe_number": null, "onset_of_direct_absorption_at_1_per_μm_eV": 1.73, "onset_above_band_gap_eV": 0.11, "onset_of_direct_absorption_at_10_per_μm_eV": 4.35, "direct_absorption_at_589_nm_per_μm": 4.2, "efficiency_of_an_ideal_solar_cell_0.5_μm_thick_by_direct_absorption_percent": 15.4}, "structure": {"cell": {"a": 5.145, "b": 10.599, "c": 17.074}, "sites": [["Mg", "4c", 0.0766, 0.25, 0.2495], ["Mg", "4c", 0.2775, 0.25, 0.6969], ["Mg", "8d", 0.2379, 0.0709, 0.5264], ["Mo", "4c", 0.2736, 0.25, 0.0548], ["Mo", "8d", 0.2163, 0.0343, 0.8329], ["O", "4c", 0.0611, 0.25, 0.5052], ["O", "4c", 0.3356, 0.25, 0.156], ["O", "8d", 0.0229, 0.6245, 0.2764], ["O", "8d", 0.0434, 0.623, 0.1201], ["O", "8d", 0.0815, 0.1154, 0.0362], ["O", "8d", 0.0838, 0.0045, 0.4227], ["O", "8d", 0.1757, 0.6215, 0.7916]], "relaxed_in": "r²SCAN+U (U = 2.7 eV on Mo)", "starting_structure": "a calculated one from the Materials Project"}, "ground_state": {"method": "r²SCAN+U", "program": "dft", "energy_above_hull_meV_per_atom": 58, "magnetic_order": "antiferromagnetic"}, "notes_on_the_results": {"notes": ["Every transition is moved up by 0.38 eV, which makes the least direct gap 1.72 eV, as in HSE06. The band gap in HSE06 is 1.62 eV, and without phonons nothing is absorbed between the two.", "The transition across r²SCAN+U's least direct gap, at Γ, is forbidden or nearly so: its Kane energy 2|p|²/m is under 0.01 eV. The first transition at that point whose mean Kane energy is 1 eV or more lies 2.84 eV higher.", "The polarisations' onsets lie close together: their spread, from where one reaches 1 per μm to where all do, is 0.05 eV.", "Up to 9 eV, the mean ε₂, smoothed by 0.1 eV, has peaks of 0.82 at 1.9 eV and 4.1 at 6.2 eV.", "Light of 589 nm lies above the direct gap, so the index there is the real part of a complex one, which we haven't tested and which can change fast with the wavelength. The mean index rises by 0.0395 from 656 to 486 nm, for an Abbe number of 27.7, which doesn't count, since the crystal absorbs at or near those wavelengths.", "Sunlight (AM1.5G) offers 24.8 mA/cm² above the band gap of 1.62 eV, of which a film 500 nm thick on a mirror, with no reflection at its front, absorbs 12.9 by direct transitions. With only the radiative loss of a perfect absorber with that gap, a film's efficiency would be 15.4%.", "HSE06 can hold up moments and open a false gap in a compound of a 4d or 5d metal that is really a metal, as many ruthenates and molybdates are."]}, "run_times": {"this_property": ["HSE06 single point with band energies (76 atoms, 6 k-points, bands at 1 k-point, spin-polarised): 2.3 min on 32 vCPUs (AMD EPYC).", "PBEsol+U single point, 2 runs (76 atoms, 4 k-points, spin-polarised): 28 to 56 s each on 4 vCPUs (Intel Xeon 6975P-C).", "PBEsol+U search for the lowest filling of the orbitals (76 atoms, 4 k-points, spin-polarised, light settings): 3.6 min on 16 vCPUs (AMD EPYC).", "HSE06 single point with band energies (76 atoms, 6 k-points, bands at 1 k-point, spin-polarised): 10 min on 32 vCPUs (AMD EPYC).", "r²SCAN+U single point with independent-particle optics (76 atoms, 48 k-points, 24-point k-mesh for the optics, 576 bands, k·p interpolation between the k-points, spin-polarised): 6.2 min on 16 vCPUs (AMD EPYC).", "r²SCAN+U single point with independent-particle optics (76 atoms, 48 k-points, 1 k-point for the optics, 154 empty bands, spin-polarised): 7.2 min on 16 vCPUs (AMD EPYC).", "Together these used 11 vCPU-hours."]}}